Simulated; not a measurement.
{"formula": "Y5Ir4Sn", "space_group": "P4/mmm", "property": "magnetic ground state among collinear orders", "method": {"name": "r²SCAN", "program": "dft", "known_error": "On metals with no moment on V to Ni or in an f shell in our tests, it told rightly whether a magnet has a net moment or is an antiferromagnet in 4 of 7, gave moments to 7 of 18 that have no magnetic order, and made weak magnets' moments several times too large. Its competing phases and elements may have used any of our builds. Put on one zero, their energies agreed within 0.13 meV per atom in nine of ten, but about one magnetic run in fifty ended in another state."}, "notes": ["The moments are spins alone, and a site's is that within a sphere whose radius is about 0.4 of its atom's shortest bond.", "A label such as Ir2 counts that element's sites, in the structure's order.", "The values with spin–orbit coupling rest on a further run, with no atom moved and the spins started along c. All the others leave it out.", "The polarisation is averaged over about 0.1 eV."], "caution": "Some of these results are doubtful; see the notes after them.", "structure": {"cell": {"a": 3.363, "c": 18.853}, "sites": [["Y", "1a", 0, 0, 0], ["Y", "2g", 0, 0, 0.1862], ["Y", "2g", 0, 0, 0.3724], ["Ir", "2h", 0.5, 0.5, 0.0934], ["Ir", "2h", 0.5, 0.5, 0.2822], ["Sn", "1d", 0.5, 0.5, 0.5]], "relaxed_in": "r²SCAN", "starting_structure": "a calculated one from the Alexandria database"}, "values": {"magnetic_order": "ferromagnetic", "kind_of_order_is_decided_in_this_method": false, "net_moment_μB_per_formula_unit": 0.07, "magnetisation_T": 0.004, "site_moments_μB": {"Ir2": 0.06}, "spin_polarisation_at_fermi_level_percent": 7, "with_spin_orbit": {"sizes_of_spin_moments_μB": {"Ir": 0.04}, "net_spin_moment_μB_per_formula_unit": 0.12}, "without_it_on_the_same_k_points": {"sizes_of_spin_moments_μB": {"Ir": {"from": 0.0, "to": 0.16}}, "net_spin_moment_μB_per_formula_unit": 0.19}, "list_of_orders": [{"order": "spins opposed in all of the Ir2–Ir2 pairs at 8.25 Å (0.2 μB on Ir)", "energy_meV_per_magnetic_atom": -0.3}, {"order": "parallel spins", "energy_meV_per_magnetic_atom": 0}, {"order": "no moments", "energy_meV_per_magnetic_atom": 5.1}]}, "ground_state": {"method": "r²SCAN", "program": "dft", "energy_above_hull_meV_per_atom": 33}, "notes_on_the_results": {"notes": ["By their coarse meshes of k-points, the list's energies can be several meV off.", "The magnetic order is undecided, since the lowest states are too close to rank with confidence. The values are for one of them. DFT often gives a metal weak moments that the real one lacks, so this one's may not be real.", "No state is clearly lower than this one, of those found from nine collinear starts. The list's distances and energies, per magnetic atom, are from rougher runs with fewer k-points, on the structure relaxed from parallel spins. With the two compared states relaxed and with the full k-points, the lowest of them no longer lies lower. One rougher run, whose opposed spins are slight within the atomic spheres, ended 3.3 meV per magnetic atom above parallel spins, and isn't counted among the other states. The atoms that count as magnetic here are half of the Ir."]}}